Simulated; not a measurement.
{"formula": "Ca2FeIr4Si3", "space_group": "P-4m2", "property": "altermagnetism and spin splitting", "method": {"name": "r²SCAN", "program": "dft", "known_error": "Its classing of a given order agreed with a second analysis for all 137 antiferromagnets in our tests, so it is as sure as the calculated order and structure."}, "notes": ["In the calculated order, spins are opposed in all of the Fe–Fe pairs at 4.11 Å and in none at 5.82 Å. The real crystal's pattern can be another.", "The values leave out spin–orbit coupling.", "The remaining notes are on the crystal's structure and ground state.", "r²SCAN can give a metal moments that are too large, or that the real one lacks, and can choose the wrong order."], "values": {"is_altermagnet": false, "largest_spin_moment_within_a_sphere_μB": 3.02}, "structure": {"cell": {"a": 4.115, "c": 9.905}, "sites": [["Ca", "2g", 0, 0.5, 0.2516], ["Fe", "1a", 0, 0, 0], ["Ir", "1c", 0.5, 0.5, 0.5], ["Ir", "1d", 0, 0, 0.5], ["Ir", "2g", 0, 0.5, 0.8688], ["Si", "1b", 0.5, 0.5, 0], ["Si", "2g", 0, 0.5, 0.6265]], "relaxed_in": "r²SCAN", "starting_structure": "a calculated one from the Alexandria database"}, "ground_state": {"method": "r²SCAN", "program": "dft", "energy_above_hull_meV_per_atom": 0, "magnetic_order": "antiferromagnetic"}, "notes_on_the_results": {"notes": ["It isn't an altermagnet, since a translation takes one spin's atoms to the other's, which makes the two spins' bands the same at every k-point. None of the orders that were searched is one."]}}